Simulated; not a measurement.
{"formula": "LuAgS2", "space_group": "I4_1/amd", "property": "effective masses", "method": {"name": "r²SCAN without spin–orbit coupling or phonons, as the bare bands' conductivity masses, averaged over each edge's carriers at 300 K", "program": "The DFT code and BoltzTraP2 26.3.1", "known_error": "In our tests against HSE06 with spin–orbit coupling, r²SCAN's mean masses were 8% off for the electrons of 12 semiconductors and 13% off for the holes of nine, which were mostly too light."}, "notes": ["A carrier's mass is the harmonic mean over directions.", "The distance to the next band is the least at one k-point, among the states within 0.1 eV of the edge.", "Spin–orbit coupling splits a degenerate valence top, and can make the holes' density-of-states mass lighter.", "Coordinates of k are in the reciprocal axes of the conventional cell.", "The remaining notes are on the crystal's structure and ground state.", "r²SCAN puts Cu's and Ag's filled d levels too high, so such a compound's gap is typically 0.6 to 1.1 eV too narrow, and can close."], "structure": {"origin_choice": 2, "cell": {"a": 5.347, "c": 11.778}, "sites": [["Ag", "4a", 0, 0.75, 0.125], ["Lu", "4b", 0, 0.25, 0.375], ["S", "8e", 0, 0.25, 0.1479]], "relaxed_in": "r²SCAN", "starting_structure": "a calculated one from the Materials Project"}, "values": {"electron_mass_mₑ": 0.3, "electron_masses_by_direction_mₑ": {"in the ab plane": 0.32, "along c": 0.27}, "electron_density_of_states_mass_mₑ": 0.29, "effective_density_of_conduction_states_at_300_K_per_cm3": 4e+18, "conduction_bottom_at": "Γ", "distance_to_the_next_conduction_band_eV": 0.34, "hole_mass_mₑ": 0.56, "hole_masses_by_direction_mₑ": {"in the ab plane": 0.4, "along c": 2.9}, "hole_density_of_states_mass_mₑ": 1.7, "effective_density_of_valence_states_at_300_K_per_cm3": 5.8e+19, "valence_top_at": "zone-boundary point k = (0.5, 0.5, 0)", "distance_to_the_next_valence_band_eV": 0.0}, "ground_state": {"method": "r²SCAN", "program": "dft", "energy_above_hull_meV_per_atom": 25, "magnetic_order": "none"}, "notes_on_the_results": {"notes": ["Two bands meet at the valence top, to within 5 meV.", "The remaining notes are on the crystal's structure and ground state.", "The crystal lies 25 meV per atom above another structure of this formula, one built by analogy in space group Pnma."]}, "run_times": {"this_property": ["r²SCAN single point with band energies, 4 runs (8 atoms, 75 k-points): from 9 s (bands at 1 k-point) to 23 s (bands at 141 k-points) on 4 vCPUs, summing to 64 s.", "r²SCAN single point with band energies, 3 runs (8 atoms, 75 k-points): from 6 s (bands at 320 k-points) to 9 s (bands at 205 k-points) on 16 vCPUs (AMD EPYC), summing to 22 s.", "BoltzTraP2, band interpolation and Boltzmann transport (8 atoms, 4 bands, 485 irreducible k-points): 25 s on 4 vCPUs (AMD EPYC).", "Together these used 12 vCPU-minutes."]}}